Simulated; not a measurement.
{"formula": "MgBe2Te3", "space_group": "Cc", "property": "point defect", "of": {"defect": "I on Te's site", "site": ["Te", "4a", 0.3554, 0.3986, 0.0976]}, "method": {"name": "HSE06 supercell at one k-point, with the atoms held where r²SCAN+rVV10 left them after a search in PBEsol, and corrected for its size", "program": "VASP 6.6.1, with our DFT code for the band gap and the permittivities, and pydefect 0.10.1 for the correction"}, "notes": ["Charges from +1 to −1 were calculated, in a supercell of 48 atoms whose images lie 11.0 Å apart. There, at one mean-value k-point, away from Γ, VASP relaxed 14 defect structures with PBEsol, and then, with r²SCAN+rVV10, the best at each charge that the defect held. A relaxation stops, often at its first step in the second functional, once it is predicted to gain under 4 meV more in the first or 8 meV in the second, and that gain is counted. One that runs out of steps may have up to 50 meV left. The size correction (after Kumagai and Oba) uses a static permittivity of 8.2 to 8.3 by axis. Of three sites it is on the one that is lowest at a charge of +1, by 0.08 and 0.10 eV in PBEsol. Its other charges were started only there, and on another site its levels may differ.", "Only the nearest neighbours are listed, so longer bonds may be left out.", "The remaining notes are on the crystal's structure and ground state.", "The gap in r²SCAN+rVV10 is typically 20 to 30% too narrow, by our tests.", "With spin–orbit coupling a gap in r²SCAN+rVV10 is usually too narrow, so it needn't be nearer the real one than the gap without."], "caution": "Some of these results are doubtful; see the notes after them.", "structure": {"cell": {"a": 7.219, "b": 12.614, "c": 7.152, "beta": 108.58}, "sites": [["Mg", "4a", 0, 0.0862, 0], ["Be", "4a", 0.0011, 0.4165, 0.9937], ["Be", "4a", 0.497, 0.2427, 0.9929], ["Te", "4a", 0.3554, 0.3986, 0.0976], ["Te", "4a", 0.3602, 0.233, 0.6262], ["Te", "4a", 0.4034, 0.08, 0.1295]], "relaxed_in": "r²SCAN+rVV10", "starting_structure": "a calculated one from the Alexandria database"}, "values": {"host_band_gap_eV": 2.76, "stable_charges": [1, -1], "further_charges_may_be_stable": true, "transition_levels": [{"charges": "+1/-1", "above_valence_band_eV": 2.41, "below_conduction_band_eV": 0.34}]}, "ground_state": {"method": "r²SCAN+rVV10", "program": "our DFT code", "energy_above_hull_meV_per_atom": 45, "magnetic_order": "none"}, "notes_on_the_results": {"notes": ["VASP then ran HSE06 on three of the defect's structures and on the perfect cell, with the atoms held. Those are the states that were stable in r²SCAN or might become so, and the hybrid hasn't tested any other charge. The valence-band top is the perfect cell's highest level, moved by r²SCAN's step from its k-point to the true top, and the gap of 2.8 eV is HSE06's by our DFT code. These values leave out spin–orbit coupling, which narrows the ground state's gap by 0.26 eV.", "As the Fermi level rises through the gap, the defect's charge goes from +1 to −1. (+1/−1) lies 2.41 eV above the valence-band top and 0.34 eV below the conduction-band bottom. It takes more than one electron at once, but there the charge 0 lies 0.01 eV higher, so near that a negative U isn't shown.", "Counting from the valence-band top, the study from r²SCAN+rVV10's energies, in the same gap, has (+1/0) at 2.33 eV; (0/−1) at 2.46 eV.", "At a charge of +1, it has 2 Be at 2.59 to 2.63 Å and 2 Mg at 2.88 to 2.92 Å, where Te had 2 Be at 2.44 Å and 2 Mg at 2.74 to 2.76 Å. At a charge of −1, it has 1 Be at 2.51 Å and 2 Mg at 2.80 to 2.85 Å, where Te had 2 Be at 2.44 Å and 2 Mg at 2.74 to 2.76 Å (of which 1 Be is now 3.82 Å away), and one Be atom has moved 1.3 Å away from the defect's site.", "HSE06 often makes so wide a gap too narrow, by a few tenths of an eV or, in the widest, by over 2 eV, so levels may lie further from one edge or both than is given, and one just inside the true gap may be missed."], "on_the_method": {"known_error": "Twenty donors' levels were 0.13 eV from measured ones on average, but the eight deeper than 0.1 eV were 0.3 off and the worst 1.2."}}, "run_times": {"this_property": ["Our DFT code, r²SCAN single point, 2 runs (12 atoms): 15 s (36 k-points) and 30 s (135 k-points) on 4 vCPUs (AMD EPYC).", "Our DFT code, r²SCAN single point with band energies (12 atoms, 36 k-points, bands at 79 k-points): 15 s on 16 vCPUs (AMD EPYC).", "Our DFT code, r²SCAN single point with band energies, 2 runs (12 atoms, 36 k-points): 17 s (bands at 8 k-points) and 21 s (bands at 20 k-points) on 4 vCPUs (AMD EPYC).", "Our DFT code, HSE06 single point with band energies (12 atoms, 36 k-points, bands at 1 k-point): 4.2 min on 16 vCPUs (Intel Xeon).", "Our DFT code, r²SCAN single point with band energies (12 atoms, 4×4×4 k-mesh, bands at 4 k-points): 16 s on 4 vCPUs (Intel Xeon 6975P-C).", "Our DFT code, r²SCAN DFPT Γ-point phonons, permittivity and Born charges with their ground state (12 atoms, 60 k-points, further k-points of its own for the field's response): 6.7 min on 4 vCPUs (Intel Xeon Platinum 8488C).", "pydefect, finite-size charge corrections, 15 runs: 1 to 3 s each on 4 vCPUs (AMD EPYC), summing to 30 s.", "Its runs, timed or not, include those on the perfect crystal, and the semilocal search for the defect's structures."]}}